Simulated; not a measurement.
{"formula": "Y2CF2", "space_group": "P-3m1", "property": "band gap", "method": {"name": "HSE06, without phonons or spin–orbit coupling, but for the values that name the coupling", "program": "dft", "known_error": "In our tests on 150 semiconductors to which it gave 1 to 4 eV, HSE06 missed the measured gap by 0.3 eV on average, and was up to about 1 eV too narrow in ionic ones."}, "structure": {"cell": {"a": 3.664, "c": 6.322}, "sites": [["Y", "2d", "1/3", "2/3", 0.2141], ["C", "1a", 0, 0, 0], ["F", "2d", "1/3", "2/3", 0.6127]], "relaxed_in": "r²SCAN", "starting_structure": "a calculated one from the Open Quantum Materials Database"}, "values": {"band_gap_eV": 1.95, "gap_type": "indirect", "valence_top_at": "A", "conduction_bottom_at": "M", "least_direct_gap_eV": 2.15, "least_direct_gap_at": "M", "band_gap_with_spin_orbit_eV": 1.95}, "ground_state": {"method": "r²SCAN", "program": "dft", "energy_above_hull_meV_per_atom": 0, "band_gap_eV": 1.43, "magnetic_order": "none"}, "notes_on_the_results": {"notes": ["Spin–orbit coupling doesn't change the gap in r²SCAN on this structure, and so is taken not to change HSE06's."]}, "run_times": {"this_property": ["HSE06 single point with band energies (5 atoms, 243 k-points, bands at 3 k-points): 13 s on 16 vCPUs (AMD EPYC).", "r²SCAN+SOC single point with band energies (5 atoms, 196 k-points, with a search for the band edges over many further k-points): 4 s on 16 vCPUs (AMD EPYC).", "Together these used 4.5 vCPU-minutes.", "Of these, the runs added for a study of the band edges with spin–orbit coupling (methods run: r²SCAN+SOC) used 64 vCPU-seconds.", "A calculation may also rest on runs that weren't added for it."]}}